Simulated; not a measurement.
{"formula": "PdCu2Zn6", "space_group": "P-62m", "property": "electric field gradients and quadrupole couplings", "method": {"name": "r²SCAN", "program": "dft", "known_error": "In our tests on 74 crystals, 83 quadrupole couplings of various elements lay typically 10% from the measured ones, and within 25% four times in five, though small ones can be far off."}, "caution": "Some of these results are doubtful; see the notes after them.", "structure": {"cell": {"a": 7.252, "c": 2.661}, "sites": [["Pd", "1a", 0, 0, 0], ["Cu", "2d", "1/3", "2/3", 0.5], ["Zn", "3f", 0.3669, 0, 0], ["Zn", "3g", 0.6901, 0, 0.5]], "relaxed_in": "r²SCAN", "starting_structure": "a calculated one from the Alexandria database"}, "values": {"sites": null}, "ground_state": {"method": "r²SCAN", "program": "dft", "energy_above_hull_meV_per_atom": 82, "magnetic_order": "none"}, "notes_on_the_results": {"notes": ["The gradients are for atoms at rest. Vzz is the tensor's principal value of largest size, in 10²¹ V/m², and η its asymmetry. C_Q is the size of eQVzz/h, for ⁶³Cu, which has spin 3/2 and Q = −220 mb (Stone, IAEA, INDC(NDS)-0833, 2021). A site's number counts its element's sites in the structure's order. None is given as a value, since a gradient at Cu didn't settle.", "The gradient at Cu didn't settle, since its Vzz of about −0.04 changes by 0.15 on a coarser mesh of k-points.", "Vzz at other sites: Pd −2.49, Zn1 +0.62, Zn2 −3.24. Vzz at Zn1 is unsure, since it changes much with the k-points.", "At another element's site that isn't called unsure, a coarser mesh of k-points may change the gradient by up to a quarter, or by 0.04 × 10²¹ V/m² where it is small."]}, "run_times": {"this_property": ["r²SCAN single point with electric field gradients (9 atoms, 4,464 k-points): 49 s on 16 vCPUs (Intel Xeon).", "r²SCAN single point with electric field gradients (9 atoms, 1,944 k-points): 32 s on 4 vCPUs (AMD EPYC).", "Together these used 15 vCPU-minutes."]}}